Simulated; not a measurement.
{"formula": "Bi3AsS3", "space_group": "P2_1/m", "property": "Raman spectrum", "method": {"name": "harmonic modes at Γ, from force constants by displacements in r²SCAN+rVV10, and Born charges and Raman tensors by perturbation theory in r²SCAN, with Placzek's formula for a powder's areas at 532 nm and 300 K, off resonance", "program": "The DFT code, with our own scripts for the modes, their symmetries and their areas", "known_error": "In our tests on 40 insulators, half of 110 measured Raman lines were met within 1.4%, and nine in ten within 7%; none of those crystals had an imaginary mode at Γ."}, "notes": ["Strongest means of largest area. Widths aren't calculated, and a narrow line may stand taller.", "A mode whose frequency is imaginary or zero has no Raman strength.", "Only a few kinds of bond are examined in naming a mode's motion, so it may also stretch others.", "A negative frequency is an imaginary one.", "The vibrations are calculated without spin–orbit coupling, which can shift them with such heavy atoms.", "The remaining notes are on the crystal's structure and ground state.", "Without spin–orbit coupling, the gap in r²SCAN+rVV10 of a compound of Pb, Bi or Po can be far wider than the real one, as it is in PbTe and Bi₂Te₃.", "With spin–orbit coupling a gap in r²SCAN+rVV10 is usually too narrow, so it needn't be nearer the real one than the gap without."], "caution": "Some of these results are doubtful; see the notes after them.", "values": {"lines_allowed_by_symmetry": 21, "strongest_line_cm-1": null, "strongest_line_percent_of_area": null, "strongest_line_efficiency_1e-9_per_cm_per_sr": null, "total_efficiency_1e-9_per_cm_per_sr": null, "lines": [{"frequency_cm-1": -12, "symmetry": "Bg", "area_percent_of_strongest": null, "kinetic_energy_and_motion": "Bi 91%"}, {"frequency_cm-1": 27, "symmetry": "Ag", "area_percent_of_strongest": null, "kinetic_energy_and_motion": "Bi 90%"}, {"frequency_cm-1": 31, "symmetry": "Bg", "area_percent_of_strongest": null, "kinetic_energy_and_motion": "Bi 85%"}, {"frequency_cm-1": 40, "symmetry": "Ag", "area_percent_of_strongest": null, "kinetic_energy_and_motion": "Bi 91%"}, {"frequency_cm-1": 51, "symmetry": "Ag", "area_percent_of_strongest": null, "kinetic_energy_and_motion": "Bi 81%, As 15%"}, {"frequency_cm-1": 60, "symmetry": "Bg", "area_percent_of_strongest": null, "kinetic_energy_and_motion": "As 42%, S 32%, Bi 26%"}, {"frequency_cm-1": 66, "symmetry": "Ag", "area_percent_of_strongest": null, "kinetic_energy_and_motion": "Bi 78%"}, {"frequency_cm-1": 70, "symmetry": "Bg", "area_percent_of_strongest": null, "kinetic_energy_and_motion": "Bi 93%"}, {"frequency_cm-1": 73, "symmetry": "Ag", "area_percent_of_strongest": null, "kinetic_energy_and_motion": "Bi 70%, S 17%"}, {"frequency_cm-1": 100, "symmetry": "Ag", "area_percent_of_strongest": null, "kinetic_energy_and_motion": "Bi 47%, S 30%, As 23%"}, {"frequency_cm-1": 111, "symmetry": "Ag", "area_percent_of_strongest": null, "kinetic_energy_and_motion": "Bi 67%, S 28%"}, {"frequency_cm-1": 124, "symmetry": "Bg", "area_percent_of_strongest": null, "kinetic_energy_and_motion": "S 93%; stretches Bi–S"}, {"frequency_cm-1": 127, "symmetry": "Ag", "area_percent_of_strongest": null, "kinetic_energy_and_motion": "S 61%, Bi 21%, As 19%"}, {"frequency_cm-1": 136, "symmetry": "Ag", "area_percent_of_strongest": null, "kinetic_energy_and_motion": "As 66%, Bi 19%"}, {"frequency_cm-1": 183, "symmetry": "Ag", "area_percent_of_strongest": null, "kinetic_energy_and_motion": "S 80%, Bi 15%; stretches Bi–S"}, {"frequency_cm-1": 196, "symmetry": "Bg", "area_percent_of_strongest": null, "kinetic_energy_and_motion": "S 95%; stretches Bi–S"}, {"frequency_cm-1": 198, "symmetry": "Bg", "area_percent_of_strongest": null, "kinetic_energy_and_motion": "S 59%, As 39%; stretches Bi–S"}, {"frequency_cm-1": 214, "symmetry": "Ag", "area_percent_of_strongest": null, "kinetic_energy_and_motion": "S 63%, As 33%; stretches Bi–S"}, {"frequency_cm-1": 222, "symmetry": "Ag", "area_percent_of_strongest": null, "kinetic_energy_and_motion": "S 95%; stretches Bi–S"}, {"frequency_cm-1": 286, "symmetry": "Ag", "area_percent_of_strongest": null, "kinetic_energy_and_motion": "S 92%; stretches Bi–S"}, {"frequency_cm-1": 305, "symmetry": "Ag", "area_percent_of_strongest": null, "kinetic_energy_and_motion": "S 91%; stretches Bi–S"}], "optical_modes_by_where_symmetry_allows_them": {"Raman": "14Ag + 7Bg", "infrared": "6Au + 12Bu"}, "mean_electronic_permittivity": 24.09}, "structure": {"cell": {"a": 8.153, "b": 4.124, "c": 11.46, "beta": 100.09}, "sites": [["Bi", "2e", 0.093, 0.25, 0.3542], ["Bi", "2e", 0.6017, 0.25, 0.352], ["Bi", "2e", 0.7271, 0.25, 0.9003], ["As", "2e", 0.663, 0.25, 0.6447], ["S", "2e", 0.0447, 0.25, 0.1235], ["S", "2e", 0.1647, 0.25, 0.628], ["S", "2e", 0.5217, 0.25, 0.1249]], "relaxed_in": "r²SCAN+rVV10", "starting_structure": "a calculated one from the Alexandria database"}, "ground_state": {"method": "r²SCAN+rVV10", "program": "dft", "energy_above_hull_meV_per_atom": 66, "magnetic_order": "none"}, "notes_on_the_results": {"notes": ["In r²SCAN+rVV10 the least direct gap is only 0.56 eV, under our limit of 0.7 eV, below which a response of third order depends strongly on the gap, and may not be converged. So the lines' areas are unsettled, and nothing that rests on them counts as a value.", "Its lines under 50 cm⁻¹ aren't counted among the strongest, in the shares or in the efficiencies. They lie close to the laser's own line, and their areas go nearly as the inverse square of an unsure frequency. As calculated, and in percent of the strongest line above 50 cm⁻¹, those areas are 90 at 27, 16 at 31 and 9 at 40 cm⁻¹.", "By the unsettled areas, the line of largest area above 50 cm⁻¹, at 73 cm⁻¹ and of symmetry Ag, has an efficiency of 806078 × 10⁻⁹ per cm and steradian, and 24% of the area of all the lines above 50 cm⁻¹. Together, they have 3392071 × 10⁻⁹ per cm and steradian.", "The line at 100 cm⁻¹ is 73% as strong as the strongest, so the calculation's error could make them change places.", "In the vibration at 73 cm⁻¹, with the largest move of an atom taken as 0.1 Å, the first-order changes of length include −0.09 to +0.09 Å for Bi–S (2.57 to 2.98 Å long, and changing most at 2.79) and −0.08 to +0.09 Å for Bi–As (2.86 to 3.30 Å long, and changing most at 3.30).", "For the three strongest lines above 50 cm⁻¹ by the unsettled areas, the sites with at least 15% of the kinetic energy are: Bi2 (47%) and Bi3 (20%) in the Ag line at 73 cm⁻¹; S2 (25%), As (23%), Bi1 (19%) and Bi3 (16%) in the Ag line at 100 cm⁻¹; Bi1 (48%) and Bi2 (24%) in the Ag line at 66 cm⁻¹. An element's sites are numbered in the structure's order.", "With a least direct gap of only 0.56 eV in r²SCAN+rVV10, the Raman strengths are rough, and in our test a gap of 1.2 eV gave ZnO the wrong strongest line. They grow fast as a gap narrows, so any error in the gap shows in them, and a laser of 2.33 eV that is near the real gap, or above it, gives other strengths, by resonance.", "An imaginary frequency means that in r²SCAN+rVV10 the crystal would distort along that vibration. Moving the atoms along the vibration at 48i cm⁻¹ would lower the space group to P2_1.", "An imaginary mode, Au at 48i cm⁻¹, isn't Raman-active, and so isn't among the lines.", "Its harmonic spectrum, by frozen waves, has a mode of 46i cm⁻¹ at Γ, so the crystal may distort at 0 K, and all of this is for the undistorted structure.", "The remaining notes are on the crystal's structure and ground state.", "The crystal's relaxation moved far from the starting structure."]}, "run_times": {"this_property": ["r²SCAN+rVV10 finite-difference Γ-point phonons with their ground state (14 atoms, 100 k-points): 7.2 min on 16 vCPUs (AMD EPYC).", "r²SCAN DFPT permittivity and Born charges with their ground state (14 atoms, 100 k-points, 384-point k-mesh for the density and further k-points of its own for the field's response): 3.4 min on 16 vCPUs (AMD EPYC).", "r²SCAN DFPT Raman tensors and χ⁽²⁾ with their ground state (14 atoms, 36 k-points, 640-point k-mesh for the density and further k-points of its own for the field's response): 85 min on 16 vCPUs (AMD EPYC).", "Together these used 26 vCPU-hours."]}}